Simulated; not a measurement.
{"formula": "ScPd9Cu2", "space_group": "P4/mmm", "property": "plasma frequency and Fermi velocity", "method": {"name": "r²SCAN", "program": "The DFT code and BoltzTraP2 26.3.1", "known_error": "In our tests on 28 metals, its plasma frequencies missed the measured ones by 13% in the median and were mostly too high, most of all in the magnets Fe and FeSn, at 1.7 and 2.6 times the measured."}, "notes": ["BoltzTraP2 interpolated the bands from 5066 irreducible k-points. The sums over the Fermi surface are at 300 K, without spin–orbit coupling. The plasma frequency is Drude's, unscreened. All electrons are taken to have one mean free path λ, which isn't calculated. Correlations that make electrons heavier are left out."], "structure": {"cell": {"a": 3.897, "c": 11.595}, "sites": [["Sc", "1a", 0, 0, 0], ["Pd", "1c", 0.5, 0.5, 0], ["Pd", "2e", 0, 0.5, 0.5], ["Pd", "2h", 0.5, 0.5, 0.3367], ["Pd", "4i", 0, 0.5, 0.1741], ["Cu", "2g", 0, 0, 0.3395]], "relaxed_in": "r²SCAN", "starting_structure": "a calculated one from the Alexandria database"}, "values": {"plasma_frequency_eV": 4.33, "rms_fermi_velocity_1e5_m_per_s": 3.46, "resistivity_times_mean_free_path_1e-16_ohm_m2": 11.5, "lowest_plasma_frequency_eV": 3.86, "highest_plasma_frequency_eV": 4.54, "resistivity_times_mean_free_path_along_best_axis_1e-16_ohm_m2": 10.5, "resistivity_times_mean_free_path_along_worst_axis_1e-16_ohm_m2": 13.9}, "ground_state": {"method": "r²SCAN", "program": "dft", "energy_above_hull_meV_per_atom": 25, "magnetic_order": "none"}, "notes_on_the_results": {"notes": ["The plasma frequency is 4.54 eV in the ab plane and 3.86 along c, with a root mean square of 4.33. On their own k-mesh, these sums have 0.88 states per eV and atom at the Fermi level.", "The resistivity times λ is 10.5 × 10⁻¹⁶ Ω m² in the ab plane and 13.9 along c, with a harmonic mean of 11.5."]}, "run_times": {"this_property": ["r²SCAN single point with band energies (12 atoms, 256 k-points, bands at 56 k-points): 28 s on 4 vCPUs (Intel Xeon).", "r²SCAN single point with band energies, 20 runs (12 atoms, 256 k-points): from 9 s (bands at 380 k-points) to 43 s (bands at 633 k-points) on 16 vCPUs, summing to 6.8 min.", "BoltzTraP2, band interpolation and Boltzmann transport, 5 runs (12 atoms, 9 bands): from 5 s (56 irreducible k-points) to 26 s (1,836 irreducible k-points) on 4 vCPUs (Intel Xeon), summing to 52 s.", "BoltzTraP2, band interpolation and Boltzmann transport (12 atoms, 9 bands, 5,066 irreducible k-points): 3.6 min on 32 vCPUs (AMD EPYC).", "Together these used 3.8 vCPU-hours."]}}